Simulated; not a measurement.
{"formula": "Sc4Ta2Sn3C3", "space_group": "C2/c", "property": "orbital make-up of the electronic states", "method": {"name": "r²SCAN, with Löwdin's projections of the states", "program": "our DFT code", "known_error": "In our tests on 61 crystals, our DFT code and VASP agreed within 0.05 eV on a centre and 1 point on a share nine times in ten, but another choice of orbitals often changes a share by 10 to 60% of itself, and typically moves a centre by 0.1 eV, or by 0.3 for an early metal's d and 0.7 for a metal's p."}, "notes": ["Our DFT code projects the states on free atoms' orbitals, made orthogonal by Löwdin's method, and our own script averages over energy, so counts and shares are approximate.", "A shell's centre is the mean energy of the middle 80% of its filled states, over all its element's atoms, and its marks are the means around their 10% and 90% points. Its count includes its share of the bonds, so a formally empty shell has one too.", "Energies are from the Fermi level, and states are counted down to −17 eV. A shell may have gaps between its marks, so its centre is a mean and needn't be a level. Weight in a distant band can pull a mark far out, and the centre too.", "Densities of states are of both spins, and are converged to about 5%, except beside narrow peaks and in dips. Those at the Fermi level are averaged over about 0.1 eV, so beside a steep edge they take in its tail.", "The rest of the states lies in shells that aren't named, such as most elements' outer s, or in no orbital, as between the atoms. Most metals' empty p shells aren't projected on, so their neighbours' counts and shares take in part of that weight.", "The d shell of Sc is wide enough to take in part of the neighbours' states, so its weight in the filled states and at the Fermi level can be too high.", "These states are calculated without spin–orbit coupling, which would split Sn 5p and Ta 5d."], "structure": {"cell": {"a": 9.942, "b": 5.754, "c": 14.671, "beta": 103.26}, "sites": [["Sc", "8f", 0.1124, 0.0745, 0.0863], ["Sc", "8f", 0.2166, 0.0886, 0.4137], ["Ta", "8f", 0.0617, 0.4129, 0.9242], ["Sn", "4e", 0, 0.8949, 0.25], ["Sn", "8f", 0.1556, 0.4285, 0.2482], ["C", "4c", 0.25, 0.25, 0], ["C", "8f", 0.0784, 0.2642, 0.4999]], "relaxed_in": "r²SCAN", "starting_structure": "a calculated one from the Open Quantum Materials Database"}, "values": {"filled_shells": {"Sc 3d": {"electrons_per_atom": 1.9, "centre_eV": -2.47, "lower_mark_eV": null, "upper_mark_eV": -0.4}, "Ta 5d": {"electrons_per_atom": 3.9, "centre_eV": null, "lower_mark_eV": null, "upper_mark_eV": -0.6}, "Sn 5s": {"electrons_per_atom": 1.5, "centre_eV": -7.53, "lower_mark_eV": -10.1, "upper_mark_eV": -3.3}, "Sn 5p": {"electrons_per_atom": 2.9, "centre_eV": -3.06, "lower_mark_eV": null, "upper_mark_eV": -1.2}, "C 2p": {"electrons_per_atom": 3.4, "centre_eV": -3.4, "lower_mark_eV": -4.9, "upper_mark_eV": -2.1}}, "states_at_the_fermi_level_per_eV_per_atom": 0.35, "mean_states_per_eV_per_atom_in_ranges_from_the_fermi_level": {"−1.5 to 0 eV": 0.32, "−0.3 to 0 eV": 0.35, "0 to 0.3 eV": 0.33, "0 to 1.5 eV": 0.43}, "shares_at_the_fermi_level_percent": {"Sc 3d": 42, "Ta 5d": 32, "Sn 5p": 14, "C 2p": 6, "Sn 5s": 2, "the rest": 4}, "states_at_the_fermi_level_per_eV_per_atom_of_its_element": {"Sc 3d": 0.44, "Ta 5d": 0.68, "Sn 5s": 0.023, "Sn 5p": 0.2, "C 2p": 0.083}}, "ground_state": {"method": "r²SCAN", "program": "our DFT code", "energy_above_hull_meV_per_atom": 14, "magnetic_order": "none"}, "notes_on_the_results": {"notes": ["Part of Ta 5d lies far down, among the s bands, which pull its lower mark down to −8.0 eV, and can pull its centre too, which comes out at −3.14 eV, so neither is given as a value.", "Part of Sc 3d lies far down, among the s bands, which pull its lower mark down to −7.4 eV, so that isn't given as a value.", "Part of Sn 5p lies far down, among the s bands, which pull its lower mark down to −7.3 eV, so that isn't given as a value.", "Within 1.5 eV of the Fermi level the density of states, per eV and atom and averaged over about 0.1 eV, is highest (0.68) at +1.45 eV. Within 1.5 eV of the Fermi level it is lowest (0.19) at −1.35 eV."]}, "run_times": {"this_property": ["Our DFT code, r²SCAN single point with density of states (24 atoms, 8×8×8 k-mesh, 14×14×14 k-mesh for the density of states): 10 min on 16 vCPUs (Intel Xeon)."]}}